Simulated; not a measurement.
{"step": "HCOOH* → HCOO* + H*", "covered_by": "F*, 12 in the cell, or 11.8 a nm²", "face": "Ru(0001)", "about": "Part of a network of reactions for the thermal atomic layer deposition of Ru on itself. The slab was cut from the crystal at rev-vdW-DF2's lattice (a = 2.711, c = 4.276 Å), and is 6.4 Å thick, with its lowest 50% of atoms held. In rev-vdW-DF2's tests of this slab with Cl, CO and an adatom, a finer k-mesh than the energies' moved an energy of adsorption by up to 0.01 eV (0.5%), a wider cell (where the site was the same) by 0.01 eV (0.6%), and more held layers by 0.07 eV (3.3%), where the percentages are of those energies' mean size.", "method": "Plane-wave PAW DFT in our DFT code. rev-vdW-DF2 made the structures and vibrations, from starts that learned potentials proposed, and r²SCAN+rVV10, optB88-vdW and RPBE are single points on those structures. optB88-vdW is close kin to rev-vdW-DF2, so their agreement shows little. RPBE has no dispersion, so it binds large fragments too weakly, to the slab and to each other. A star marks what is adsorbed. Energies are electronic, with no zero-point energy unless they say so. PET-MAD ran with D3 dispersion. The slab is Ru64, with its lowest 32 atoms held, in a cell of 1.02 nm² by 22.5 Å, with a dipole correction. Its k-mesh is 2×2 shifted for structures and 3×3 shifted for energies, which are extrapolated from a Gaussian smearing of 0.2 eV. Each energy had a search for lower electronic states. rev-vdW-DF2's also tested for a magnet, and the other methods have spin only where it found one. In a bond or a structure the slab's atoms are marked (s) and the layer's (l), and z is from the slab's highest atom under the layer alone. Atoms count as bonded within 1.22 times the sum of their covalent radii plus 0.1 Å, and hollows of different stacking aren't told apart. Wavenumbers are with the slab held still, so by the reduced mass the stretch of a bond to one of its atoms is too low, by up to about half where that atom is much the lighter. The layer is held still too, so the stretch of a heavy atom's bond to one of its light atoms can be several times too low. The layer's copies are spectators, and whatever the equation names is added to them. Every structure has that same count, which stay whole on the slab but are arranged anew, and its energy is taken against the layer alone, as its own search arranged it, which needn't be the lowest way. What is added can squeeze the spectators into the rest of a small cell, which can cost more than on a wide face at this coverage. Only a metal atom that is added, bare or in a complex, may bond to spectators, and not if one of its ligands is their like. Any other bond to one counts as another species, and so as another step. Whether such a layer would form, or last at a process's temperature, isn't tested here. Each reactant and product is at its lowest found, in a cell of its own with the whole layer.", "the_layer_alone_in_rev-vdW-DF2": {"copies_by_their_bonds": {"F to 3 Ru": 8, "F to 1 Ru": 4}}, "search": "The learned potential PET-MAD began 18 scans and 40 guesses with the bonds half made, tried tops in 112 further arrangements of the spectators, and refined the lowest. DFT tried 2 of its lowest paths, and a lower one may exist. Moves between sites, of the spectators too, are taken to be faster than the step.", "known_errors": ["Against 15 barriers of small molecules on Ru, Rh, Ir and NiAl, derived from measurements (three are those of functionals that match molecular beams, one of them RPBE), the mean absolute error was 0.41 eV (46% of the mean size) in rev-vdW-DF2, 0.50 (55%) in r²SCAN+rVV10, 0.35 (39%) in optB88-vdW and 0.16 (18%) in RPBE. On average rev-vdW-DF2 put the 7 from the gas 0.56 eV (77%) too low, the 5 splittings on the surface 0.29 eV (31%) too low and the 3 recombinations 0.28 eV (22%) too high. In rev-vdW-DF2, 29 differences between them of over 0.2 eV (0.87 on average) were 58% off, and 86% had the right sign. So rev-vdW-DF2 missed our pass mark (0.2 eV and 25%, with differences under 50% off and 85% right in sign). RPBE met it. Trends between faces are barely tested. No measured case had a halogen, a precursor or a large ligand, or was on Mo or a silicide.", "That check is of clean faces. Among spectators only two values were checked, water's binding among O on Ru and CO's barrier to burning among O on Rh (with 0.44 of a layer, against the measured 0.5), and the mean absolute error was 0.18 eV (20% of the mean size) in rev-vdW-DF2, 0.33 (37%) in r²SCAN+rVV10, 0.18 (21%) in optB88-vdW and 0.27 (30%) in RPBE. These are too few for a pass.", "A lower arrangement may exist. A fragment that is no step's reactant has seldom had such a start.", "Of 161 random states and tops on covered faces, a search twice as long from another seed found one lower by over 0.1 eV for 29 (18%), by 1.12 eV at most, and only a higher one for 25. It found one for 1 of the 2 that had none.", "In 14 random cases with no spin in the narrower cells, VASP's r²SCAN+rVV10 gave the saddles' heights over their two ends within 0.008 eV of this program's on average (1.0% of their mean size), and 0.04 eV at worst."], "outcome": "The top is a saddle that was converged on DFT's forces, with a negative curvature along its mode. DFT relaxations from its two sides gave the structures before and after it. Those could stop at 0.05 eV/Å, so either may be a shelf and no true minimum.", "top_above_the_reactants_eV": {"covered": {"rev-vdW-DF2": 1.71, "r²SCAN+rVV10": 1.72, "optB88-vdW": 1.82, "RPBE": 2.11, "range": "0.40 eV, 22% of their mean size (0.11 eV without RPBE)"}, "clean": {"rev-vdW-DF2": 0.31, "r²SCAN+rVV10": 0.32, "optB88-vdW": 0.33, "RPBE": 0.39}}, "top_above_the_free_molecule_eV": {"covered": {"rev-vdW-DF2": 0.37, "r²SCAN+rVV10": 0.24, "optB88-vdW": 0.4, "RPBE": 1.62, "range": "1.38 eV, 210% of their mean size (0.16 eV without RPBE)", "signs": "agree"}, "clean": {"rev-vdW-DF2": -0.53, "r²SCAN+rVV10": -0.7, "optB88-vdW": -0.54, "RPBE": 0.2}}, "top_above_the_products_eV": {"covered": {"rev-vdW-DF2": 0.73, "r²SCAN+rVV10": 0.77, "optB88-vdW": 0.72, "RPBE": 0.6, "range": "0.17 eV, 24% of their mean size (0.05 eV without RPBE)"}, "clean": {"rev-vdW-DF2": 1.39, "r²SCAN+rVV10": 1.55, "optB88-vdW": 1.39, "RPBE": 1.24}}, "reaction_energy_eV": {"covered": {"rev-vdW-DF2": 0.99, "r²SCAN+rVV10": 0.94, "optB88-vdW": 1.1, "RPBE": 1.51, "range": "0.57 eV, 50% of their mean size (0.16 eV without RPBE)", "signs": "agree"}, "clean": {"rev-vdW-DF2": -1.07, "r²SCAN+rVV10": -1.23, "optB88-vdW": -1.06, "RPBE": -0.86}}, "rise_of_the_top_from_the_clean_face_eV": {"rev-vdW-DF2": 0.89, "r²SCAN+rVV10": 0.94, "optB88-vdW": 0.94, "RPBE": 1.42, "range": "0.53 eV, 51% of their mean size (0.05 eV without RPBE)", "signs": "agree"}, "rates": {"about": "By transition-state theory, at kT/h over the highest in free energy of the top and the two sides, with no tunnelling, diffusion or count of equivalent paths. Where two fragments meet, a constant is per site, and is to be multiplied by both coverages. The adsorbate's atoms vibrate harmonically on a rigid slab, with imaginary modes and those under 50 cm⁻¹ raised to that, which understates the entropy of what is loosely bound. They leave out the layer's own vibrations and the entropy of its arrangements.", "°C": [200, 300, 400], "forward": {"rev-vdW-DF2_zero_point_change_to_the_top_eV": -0.18, "rev-vdW-DF2_prefactor_over_the_top_at_300_°C_per_s": "1.5e+12", "log10_rate_constant_per_s": {"rev-vdW-DF2": [-4.2, -1.3, 0.8], "r²SCAN+rVV10": [-4.2, -1.3, 0.7], "optB88-vdW": [-5.3, -2.2, 0.0], "RPBE": [-8.4, -4.8, -2.2], "range": [4.2, 3.5, 3.0], "range_without_RPBE": [1.1, 0.9, 0.8]}}, "backward": {"rev-vdW-DF2_zero_point_change_to_the_top_eV": -0.07, "rev-vdW-DF2_prefactor_over_the_top_at_300_°C_per_s": "1.6e+13", "log10_rate_constant_per_s": {"rev-vdW-DF2": [6.2, 7.5, 8.4], "r²SCAN+rVV10": [5.7, 7.0, 8.0], "optB88-vdW": [6.2, 7.5, 8.4], "RPBE": [7.5, 8.5, 9.3], "range": [1.8, 1.5, 1.3], "range_without_RPBE": [0.5, 0.5, 0.4]}}, "from_the_gas": {"about": "Of an ideal gas that is trapped at every collision, and then either leaves or takes this step, on 15 sites a nm². It assumes a free way to where the path begins, which may be a ready hole in the layer, so the real chance may be orders of magnitude lower.", "collisions_per_site_and_s_at_10_Pa": [12000.0, 11000.0, 10000.0], "log10_chance_per_collision_if_the_way_in_is_free": {"rev-vdW-DF2": [-7.7, -7.1, -6.7], "r²SCAN+rVV10": [-6.4, -6.0, -5.7], "optB88-vdW": [-8.1, -7.5, -7.0], "RPBE": [-21.0, -18.1, -16.1], "range": [14.6, 12.1, 10.4], "range_without_RPBE": [1.7, 1.5, 1.3]}}}, "in_rev-vdW-DF2": {"apart": {"HCOOH*": "O to 1 Ru", "H*": "H to 3 Ru", "HCOO*": "O to 1 Ru (×2)"}, "along_the_path": {"before": {"eV_against_the_top_on_the_structures_mesh": -1.62, "parting_O4–H5_Å": 1.01, "bonded": "O to 1 Ru"}, "top": {"eV_against_the_top_on_the_structures_mesh": 0.0, "parting_O4–H5_Å": 1.37, "bonded": "O to 1 Ru (×2); H to 2 Ru"}, "after": {"eV_against_the_top_on_the_structures_mesh": -0.4, "parting_O4–H5_Å": 2.07, "bonded": "O to 1 Ru (×2); H to 3 Ru"}}, "at_the_top": {"bonds_to_the_slab_Å": {"O1–Ru(s)": [2.06], "O4–Ru(s)": [2.31], "H5–Ru(s)": [1.88, 1.88]}, "own_bonds_Å": {"O1–C2": 1.25, "C2–H3": 1.1, "C2–O4": 1.29}, "bader_charge_e": -0.15, "bader_charges_e": {"O1": -1.04, "C2": 1.57, "H3": 0.16, "O4": -0.99, "H5": 0.16}, "work_function_eV": {"the_layer_alone": 7.5, "with_it": 7.08}, "wavenumbers_cm-1": "955i 144 161 224 274 343 378 649 800 958 1127 1270 1306 1505 3022", "to_the_nearest_spectators_Å": ["C2–F(l) 2.57", "O4–F(l) 2.60", "O1–F(l) 2.61"], "structure_Å": "O1 0.00 0.00 2.01; C2 -0.52 0.93 2.68; H3 -0.29 1.00 3.75; O4 -1.36 1.78 2.21; H5 -1.96 1.05 1.22; Ru(s) -0.03 -0.03 -0.05; Ru(s) -1.35 2.30 -0.05; Ru(s) -2.79 -0.07 -0.05; F(l) 1.35 2.51 1.87; F(l) -3.90 2.19 1.83; F(l) 2.60 -0.02 1.83"}}, "run_times": ["a search for a fragment's layers with the learned potential PET-MAD (88 atoms): 1,569 s on 16 vCPUs (AMD EPYC).", "anneals by molecular dynamics, and relaxations with a learned potential, and not DFT (76 atoms): 120 s on one shared H100.", "relaxations with a learned potential, and not DFT (76 atoms): 2 s on one shared H100.", "rev-vdW-DF2 relaxation of a slab in our DFT code, 4 runs (76 atoms): 44 to 110 s each on 16 vCPUs (AMD EPYC).", "rev-vdW-DF2 single point on a slab in our DFT code, with a search for lower electronic states, 3 runs (76 to 81 atoms): 32 to 400 s each on 16 vCPUs (AMD EPYC, Intel Xeon).", "a search for a fragment's poses with the learned potential PET-MAD (69 atoms): 489 s on 16 vCPUs (AMD EPYC).", "a search for a step's saddles with the learned potential PET-MAD, 2 runs (69 to 81 atoms): 1,134 to 1,790 s each on 16 vCPUs (AMD EPYC).", "a search for a fragment's poses among spectators with the learned potential PET-MAD (81 atoms): 557 s on 16 vCPUs (Intel Xeon).", "rev-vdW-DF2 search for a saddle and its ends in our DFT code, with the learned potential PET-MAD choosing the steps (81 atoms): 1,423 s on 16 vCPUs (Intel Xeon).", "r²SCAN+rVV10 single point on a slab in our DFT code, with a search for lower electronic states, 2 runs (76 to 81 atoms): 122 to 267 s each on 16 vCPUs (AMD EPYC, Intel Xeon).", "optB88-vdW single point on a slab in our DFT code, with a search for lower electronic states, 2 runs (76 to 81 atoms): 39 to 102 s each on 16 vCPUs (AMD EPYC, Intel Xeon).", "RPBE single point on a slab in our DFT code, with a search for lower electronic states, 2 runs (76 to 81 atoms): 35 to 39 s each on 16 vCPUs (AMD EPYC).", "rev-vdW-DF2 force constants of an adsorbate by finite differences in our DFT code (81 atoms): 449 s on 16 vCPUs (AMD EPYC)."]}